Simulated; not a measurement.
{"formula": "Sr2Ti6O13", "space_group": "C2/m", "property": "pair of antisites", "of": {"defect": "Sr and Ti on each other's sites", "charge": 0}, "method": {"name": "r²SCAN+U (U = 1.4 eV on Ti) supercell, relaxed in a fixed cell", "program": "dft", "known_error": "It wasn't checked against measurement; in seven tests a larger cell changed it by up to 0.34 eV, and may change it by more where the two atoms aren't neighbours or leave their sites."}, "notes": ["Only the neutral defect was calculated, though in a crystal with a gap a charged one may cost less.", "An element's sites are numbered in the order in which the structure lists them.", "The remaining notes are on the crystal's structure and ground state.", "r²SCAN+U can choose the wrong magnetic order, or give one to a crystal that really has none.", "A U can give moments to a compound with one d electron that really has none, as it does the metal SrVO₃, and VO₂, whose ions really pair."], "structure": {"cell": {"a": 14.824, "b": 3.894, "c": 9.112, "beta": 98.34}, "sites": [["Sr", "4i", 0.4514, 0, 0.2212], ["Ti", "4i", 0.1209, 0, 0.0982], ["Ti", "4i", 0.1644, 0, 0.4436], ["Ti", "4i", 0.2446, 0, 0.7746], ["O", "2a", 0, 0, 0], ["O", "4i", 0.0648, 0, 0.2995], ["O", "4i", 0.1249, 0, 0.6205], ["O", "4i", 0.1656, 0, 0.9152], ["O", "4i", 0.2362, 0, 0.2493], ["O", "4i", 0.3005, 0, 0.5692], ["O", "4i", 0.376, 0, 0.8863]], "relaxed_in": "r²SCAN+U (U = 1.4 eV on Ti)", "starting_structure": "a measured one from the Crystallography Open Database"}, "values": {"energy_to_exchange_two_nearby_atoms_eV": null}, "ground_state": {"method": "r²SCAN+U", "program": "dft", "energy_above_hull_meV_per_atom": 16, "magnetic_order": "antiferromagnetic"}, "notes_on_the_results": {"notes": ["Its energy isn't settled. It changes the moments of atoms over 5.1 Å away by up to 0.4 μB, so the supercell has left the crystal's magnetic state. It changes how the orbitals are filled over 5.1 Å away, so the supercell has left the crystal's state. In a supercell of 126 atoms that repeats every 12.0 Å, the calculation gave 3.55 eV for the exchange of Sr–Ti2 (4.19 Å). A lone swap's energy in this crystal may be very different, so nothing here counts as a value. A learned potential (PET-OMat) gave DFT its first guess."]}, "run_times": {"this_property": ["The learned potential PET-OMat, relaxations of a supercell with an antisite pair (126 atoms, 5 defect positions): 2.6 min on 16 vCPUs (AMD EPYC).", "r²SCAN+U relaxation in a fixed cell, 8 runs (126 atoms, 8 k-points, spin-polarised): from 6.2 min (9 steps) to 14 min (17 steps) on 16 vCPUs (AMD EPYC), summing to 77 min.", "r²SCAN+U single point, 12 runs (spin-polarised): from 21 s (42 atoms, 24 k-points) to 12 min (126 atoms, 36 k-points) on 16 vCPUs (AMD EPYC), summing to 42 min.", "r²SCAN+U single point, 2 runs (126 atoms, 36 k-points, spin-polarised): 6.0 to 6.2 min each on 32 vCPUs (AMD EPYC).", "Together these used 39 vCPU-hours.", "Its runs, timed or not, include those on the perfect crystal."]}}